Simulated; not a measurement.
{"defect": "F in place of O", "place": "8.9 Å from the electrode's outer plane at interface 1, in the monoclinic HfO₂", "stack": "monoclinic HfO₂(001) between TaC(001) electrodes", "series": ["F in place of O, in a stack of monoclinic HfO₂(001) between TaC(001) electrodes, by its depth", "Impurities in place of O in the middle of the oxide, in a stack of monoclinic HfO₂(001) between TaC(001) electrodes, by the element", "F in place of O in the middle of the oxide, for monoclinic HfO₂ between electrodes, by the electrode"], "model": "The clean cell has 310 atoms and an area of 132 Å², with sides of 11.5 and 11.6 Å. It repeats the electrode and the oxide with no vacuum, so it's a shorted capacitor with two interfaces, whose outer planes of metal are 19.3 Å apart. The electrode is 5 atomic planes of rock-salt TaC(001). It's strained by +1.8% and +0.5% in the plane, to fit the oxide, which has r²SCAN's lattice. The oxide has its exact formula, with no further oxygen for the electrode. From interface 1 to 2, its planes of 10 cations have 13, 17, 20, 20, 20, 18 and 12 O atoms before, between and after them. The electrode has drawn O outwards, so that the oxide's outer layers are rebuilt and have O vacancies of their own. The learned potential PET-MAD annealed its faces from 2200 K, with springs that kept the electrode whole and the layers from mixing. r²SCAN took the lowest of 2 such stacks, tried 14 local disturbances on it (none of the last round lowered it by over 0.06 eV), and relaxed its atoms and period. It is one model, and a real interface has many structures. ", "method": "Plane-wave PAW DFT, with waves that fade out about a cutoff of 510 eV and end at 561, a shifted 2×2×1 k-mesh and 0.2 eV of Gaussian smearing, extrapolated to none. The meta-GGA r²SCAN and the screened hybrid HSE06 each relaxed all the atoms, and the meta-GGA LAK is a single point on r²SCAN's structures. Each functional's last run had a search for lower electronic states, and a free spin unless a note says otherwise. A hybrid gives the oxide the widest gap of these, and is the least suited to the metal. The learned potential PET-MAD relaxed 14 starts at this site. r²SCAN relaxed 1 of the resulting forms, and then the lowest with its ions moved as for a higher and a lower charge. HSE06 began from r²SCAN's lowest, from any near rival of another charge, and with those moves if a level lay near the Fermi level. Before r²SCAN's lowest form was chosen, another learned potential relaxed 64 distortions of the best so far, and r²SCAN relaxed 1 of the new forms that it gave. The lattice is the clean stack's. Every formation energy includes r²SCAN's step to a 4×4×1 mesh, which is +0.00 eV. The oxide's band edges are its bulk's in the same functional, lined up by the potential at its inner atoms. The cell is neutral, so any charge on the defect comes from the electrodes, whose Fermi level sets it. Every value is for this cell's 7.5 × 10¹³ defects per cm², with no correction to a lone defect. Inside the oxide that density favours smaller charges, lowers a positive defect's levels and raises a negative one's. No value has vibrations or temperature.", "known_errors": "Against 10 measured barriers for electrons, in stacks with stoichiometric interfaces, HSE06 was 1.34 eV off on average (42% of their size), mostly too low. That failed our check, as it did no better between like cases than predicting no change. Against 8 measured barriers for electrons, in stacks with oxidised interfaces, HSE06 was 0.80 eV off on average (25% of their size), mostly too low. That failed our check, as it did no better between like cases than predicting no change. A defect's shift of the barrier had the measured sign in 9 of 9 cases in HSE06, as a median over sites, though 7 of those medians were under 0.1 eV. No formation energy or size of a shift was checked. Where this model's barriers differ from a real gate's, a defect inside the oxide can take another charge there, and its energy differs by about its charge times that. In r²SCAN, doubling the cell's area (at one k-point) lowered the formation energies of charged defects inside the oxide by 0.07 to 0.21 eV in HfO₂ (four cases, averaging 3.5% of their mean size) and by 0.4 to 0.5 eV in SiO₂ (three, 23%). It moved two in amorphous Al₂O₃ by −0.1 and +0.7 eV, the second of which had rebuilt the small cell's glass, and two at an interface by up to 0.06 eV. A harder search, from other random starts, agreed within 0.02 eV in 22 of 23 sampled cases, and lowered one O vacancy in a glass by 1.4 eV (23%). Both used only PET-MAD. Further starts from another learned potential lowered 5 of 50 cases by over 0.1 eV, by a median of 0.4 eV (19%) and up to 4.8, and the method says whether this case had those. No search annealed, so a lower form can still be missed, above all in a glass.", "conventions": "A formation energy exchanges atoms with F₂ molecules and O₂ molecules. Edges and peaks count from the Fermi level, and the near atoms' places from the defect, with z rising through the oxide from interface 1 to 2. The barrier runs from the Fermi level to the oxide's conduction edge, and HSE06's is for its own relaxed stack. The bands' shift fades towards a far electrode because the two are shorted. A peak is one in the density of Kohn–Sham states on the oxide's atoms near the defect, between −5 and +2.8 eV, and isn't a charge transition level. An orbital of both spins that lay wholly on those atoms would count as two states. The defect's charge state counts from the clean site, and is inferred from the count of electrons, the spin and the electrode's gain of Bader electrons, where those agree. Other charge states are given if they were found within 0.7 eV in r²SCAN, or 0.35 in HSE06. The electrode's gain is a tenth to four fifths of the charge, since the oxide's polarisation offsets part of it, and its outer layer can take part.", "the_site_in_the_clean_stack_in_r²SCAN": [{"atom": "O214", "bonds_angstrom": ["Hf 2.03", "Hf 2.06", "Hf 2.13"], "bader_charge": -1.34}], "formation_energy_eV": {"HSE06": 1.04, "LAK": 1.18, "r²SCAN": 1.07}, "inferred_charge_state": {"HSE06": "+1", "LAK": "+1", "r²SCAN": "+1"}, "agreement_of_the_functionals": {"formation_energy": "the same sign in all, with a spread of 0.14 eV, or 13% of its mean size"}, "relaxed_structure": {"HSE06": {"bonds_angstrom": {"F311": {"Hf208": 2.16, "Hf204": 2.17, "Hf234": 2.29}}, "largest_move_of_a_host_atom_angstrom": {"within 5 Å": 0.14, "beyond": 0.07}, "near_atoms_angstrom": {"F311": [0.0, 0.0, 0.0], "Hf208": [0.9, -1.89, -0.52], "Hf204": [-0.53, 1.95, -0.77], "Hf234": [-1.13, -0.35, 1.96], "O229": [-0.19, -2.08, 1.34], "O225": [-1.85, 1.34, 0.98], "O184": [-0.18, -2.55], "O198": [1.49, 2.03, -1.04], "O243": [0.64, 0.34, 2.66], "O223": [2.55, -0.91, 0.82], "O199": [-0.9, -2.33, -1.35], "O193": [2.19, -0.82, -1.74], "O220": [-2.79, -1.15, 0.57], "O195": [-2.39, 1.64, -1.57], "Hf238": [2.65, 0.71, 2.22], "O219": [-0.46, 3.5], "Hf178": [1.78, 1.04, -2.94]}}, "r²SCAN": {"bonds_angstrom": {"F311": {"Hf204": 2.16, "Hf208": 2.16, "Hf234": 2.29}}, "largest_move_of_a_host_atom_angstrom": {"within 5 Å": 0.14, "beyond": 0.07}}}, "electrons": {"HSE06": {"those_edges_as_the_layer_of_defects_shifts_them_eV": {"valence": -4.95, "conduction": 0.73}, "peaks_that_it_adds_in_that_gap": "none found", "bader_electrons_gained_by_the_electrode": 0.36, "bader_charges": {"F311": -0.82, "Hf208": 2.78, "Hf204": 2.78, "Hf234": 2.78}, "their_changes_from_the_clean_stack": {"Hf208": 0.0, "Hf204": 0.01, "Hf234": 0.0}, "spin_on_the_near_atoms_muB": 0.0, "shift_of_the_oxide's_bands_eV_by_distance_from_that_interface": {"4 Å": -0.15, "7 Å": -0.24, "10 Å": -0.27, "13 Å": -0.2, "15 Å": -0.13}}, "LAK": {"those_edges_as_the_layer_of_defects_shifts_them_eV": {"valence": -4.4, "conduction": 0.4}, "peaks_that_it_adds_in_that_gap": "none found", "bader_electrons_gained_by_the_electrode": 0.36, "bader_charges": {"F311": -0.82, "Hf204": 2.79, "Hf208": 2.78, "Hf234": 2.78}, "their_changes_from_the_clean_stack": {"Hf204": 0.01, "Hf208": 0.0, "Hf234": 0.0}, "spin_on_the_near_atoms_muB": 0.0, "shift_of_the_oxide's_bands_eV_by_distance_from_that_interface": {"4 Å": -0.16, "7 Å": -0.25, "10 Å": -0.28, "13 Å": -0.21, "15 Å": -0.13}}, "r²SCAN": {"those_edges_as_the_layer_of_defects_shifts_them_eV": {"valence": -4.23, "conduction": 0.35}, "peaks_that_it_adds_in_that_gap": "none found", "bader_electrons_gained_by_the_electrode": 0.33, "bader_charges": {"F311": -0.81, "Hf204": 2.74, "Hf208": 2.73, "Hf234": 2.73}, "their_changes_from_the_clean_stack": {"Hf204": 0.02, "Hf208": 0.0, "Hf234": 0.0}, "spin_on_the_near_atoms_muB": 0.0, "shift_of_the_oxide's_bands_eV_by_distance_from_that_interface": {"4 Å": -0.16, "7 Å": -0.24, "10 Å": -0.27, "13 Å": -0.2, "15 Å": -0.12}}}, "run_times": ["search of the defect's forms with the learned potential PET-MAD (310 atoms): 151 s on 16 vCPUs (Intel Xeon).", "relaxation with r²SCAN, 5 runs (310 atoms): 148 to 3,838 s each on 32 vCPUs (AMD EPYC, AMD EPYC 9755, Intel Xeon).", "single point with r²SCAN, 4 runs (310 atoms): 524 to 4,761 s each on 32 vCPUs (AMD EPYC, AMD EPYC 9755, Intel Xeon).", "relaxations with a learned potential, and not DFT (310 atoms): 11 s on one shared H100.", "single point with HSE06, 2 runs (310 atoms): 305 to 309 s each on one H200.", "relaxation with HSE06 (310 atoms): 54 s on one H200.", "relaxation with HSE06 (310 atoms): 76 s on one H100.", "single point with HSE06 (310 atoms): 392 s on one H100.", "single point with LAK, 2 runs (310 atoms): 1,358 to 4,334 s each on 32 vCPUs (AMD EPYC, AMD EPYC 9755)."]}